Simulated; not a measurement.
{"fragment": "Al(Me-amd)", "formula": "AlC4H9N2", "abbreviations": {"Me-amd": "N,N'-dimethylacetamidinate, C4H9N2"}, "face": "Ru(10-11)", "about": "Part of a network of reactions for the thermal atomic layer deposition of Ru on itself. The slab was cut from the crystal at rev-vdW-DF2's lattice (a = 2.711, c = 4.276 Å), and is 6.5 Å thick, with its lowest 50% of atoms held. In rev-vdW-DF2 its surface energy is 10% above that of the lowest face that was tried, (0001). In rev-vdW-DF2's tests of this slab with Cl, CO and an adatom, a finer k-mesh than the energies' moved an energy of adsorption by up to 0.02 eV (1.0%), a wider cell (where the site was the same) by 0.008 eV (0.4%), and more held layers by 0.09 eV (4.8%), where the percentages are of those energies' mean size.", "method": "Plane-wave PAW DFT. rev-vdW-DF2 made the structures and vibrations, from starts that learned potentials proposed, and r²SCAN+rVV10, optB88-vdW and RPBE are single points on those structures. optB88-vdW is close kin to rev-vdW-DF2, so their agreement shows little, and RPBE has no dispersion, so it binds large fragments too weakly. A star marks what is adsorbed. Each fragment is alone in its cell on a clean face, where a film that grows is crowded and rough. Energies are electronic, with no zero-point energy unless they say so. The slab is Ru56, with its lowest 28 atoms held, in a cell of 0.93 nm² by 25 Å, with a dipole correction. Its k-mesh is 2×2 shifted for structures and 3×3 for energies, which are extrapolated from a Gaussian smearing of 0.2 eV. Each energy had a search for lower electronic states. rev-vdW-DF2's also tested for a magnet, and the other methods have spin only where it found one. Free molecules and solids were relaxed in rev-vdW-DF2 too, in cells and meshes of their own, and each method has one cutoff for them and the slab. Atoms count as bonded within 1.22 times the sum of their covalent radii plus 0.1 Å, and hollows of different stacking aren't told apart. Wavenumbers are with the slab held still, so by the reduced mass the stretch of a bond to one of its atoms is too low, by up to about half where that atom is much the lighter.", "search": "The learned potential PET-MAD relaxed 112 starts, which were made by docking it at random sites. It then tried 96 changes to the lowest. Another learned potential relaxed 144 more starts. DFT relaxed 5 of the proposed structures.", "known_errors": ["Against 9 binding energies of H, O and small molecules on Ru, Rh and Ir, derived from measurements, the mean absolute error was 0.33 eV (29% of the mean size) in rev-vdW-DF2, 0.49 (43%) in r²SCAN+rVV10, 0.33 (29%) in optB88-vdW and 0.29 (25%) in RPBE. In rev-vdW-DF2, all of them were too strong. RPBE's error is mostly that of NH₃ and two alkanes, which it binds too weakly or not at all. In rev-vdW-DF2, 7 differences between them of over 0.2 eV (0.61 on average) were 25% off, and 100% had the right sign. So rev-vdW-DF2 missed our pass mark (0.2 eV and 25%, with differences under 50% off and 85% right in sign). Trends between faces are barely tested. No measured case had a halogen, a precursor or a large ligand, or was on Mo or a compound.", "In all 26 whole reactions that were checked against tabulated enthalpies (of metal halides, carbonyls and RuO₄), all four methods put the way from the gaseous precursor to the film too far uphill, by a mean 1.6 to 1.9 eV a molecule (47% to 57% of the mean size). Their spread doesn't show this error, and how it's shared among the steps is unknown.", "A random 75 early fragments were searched again, about three times as hard and from another seed. In rev-vdW-DF2 that found a state over 0.1 eV lower (3% of a mean formation energy) in 6 of them, by at most 0.8 eV. The larger ones among them had had about 50 to 65 starts on PET-MAD, where later ones have 112."], "first_starts_that_became_something_else_on_PET-MAD": {"Al* + Me-amd*": 1}, "formation_energy_eV": {"reaction": "Al(solid) + 4 CH4(g) + 2 NH3(g) → Al(Me-amd)* + 6.5 H2(g)", "rev-vdW-DF2": 0.67, "r²SCAN+rVV10": 0.95, "optB88-vdW": 0.6, "RPBE": 3.51, "range": "2.91 eV, 203% of their mean size (0.35 eV without RPBE)", "signs": "agree"}, "in_rev-vdW-DF2": {"bonded": "Al to 4 Ru; N to 2 Ru; C to 1 Ru; N to 1 Ru", "bonds_to_the_slab_Å": {"Al1–Ru(s)": [2.47, 2.54, 2.55, 2.56], "N6–Ru(s)": [2.11, 2.13], "C7–Ru(s)": [2.13], "N12–Ru(s)": [2.2]}, "own_bonds_Å": {"C2–N6": 1.47, "N6–C7": 1.41, "C7–C8": 1.51, "Al1–N12": 1.91, "C7–N12": 1.45, "N12–C13": 1.48}, "bader_charge_e": 0.59, "bader_charges_e": {"Al1": 1.57, "C2": 0.31, "N6": -1.01, "C7": 0.55, "C8": 0.02, "N12": -1.26, "C13": 0.29}, "work_function_eV": {"clean": 5.2, "with_it": 3.91}, "d_band_centre_of_the_bonded_atoms_when_clean_eV": -1.38, "largest_move_of_a_slab_atom_Å": 0.17, "wavenumbers_cm-1": "124 134 136 152 173 207 222 232 234 242 264 284 316 353 379 434 519 573 652 761 905 996 1014 1036 1068 1080 1095 1133 1172 1233 1347 1379 1386 1395 1408 1420 1421 1435 1436 2881 2892 2901 2945 2957 2977 2986 3001 3026", "poses_and_their_eV_above_it_on_the_structures_mesh": [["Al to 4 Ru; N to 2 Ru; C to 1 Ru; N to 1 Ru", 0.0], ["Al to 4 Ru; N to 2 Ru; C to 1 Ru; N to 1 Ru", 0.05], ["Al to 4 Ru; N to 2 Ru; C to 1 Ru; N to 1 Ru", 0.18], ["Al to 4 Ru; N to 1 Ru", 0.33], ["Al to 4 Ru; N to 1 Ru (×2); C to 1 Ru", 0.38]], "structure_Å": "Al1 0.00 0.00 1.49; C2 4.94 1.64 2.57; H3 5.43 0.67 2.78; H4 4.61 2.10 3.52; H5 5.69 2.30 2.10; N6 3.79 1.50 1.68; C7 2.75 0.62 2.05; C8 2.96 -0.34 3.21; H9 2.18 -1.11 3.18; H10 2.90 0.19 4.18; H11 3.93 -0.85 3.15; N12 1.42 1.18 1.96; C13 1.21 2.35 2.85; H14 1.92 3.16 2.61; H15 1.33 2.05 3.90; H16 0.19 2.74 2.69; Ru(s) 1.24 1.44 -0.22; Ru(s) 1.24 -1.35 -0.28; Ru(s) -1.48 -1.36 0.04; Ru(s) -1.49 1.44 0.01; Ru(s) 3.49 2.83 0.07; Ru(s) 3.51 0.04 0.15"}, "run_times": ["a search for a fragment's poses with the learned potential PET-MAD (72 atoms): 785 s on 16 vCPUs (Intel Xeon).", "relaxations with a learned potential, and not DFT (72 atoms): 19 s on one shared H100.", "rev-vdW-DF2 relaxation of a slab, 6 runs (56 to 72 atoms): 27 to 205 s each on 16 vCPUs (AMD EPYC, Intel Xeon).", "rev-vdW-DF2 single point on a slab, with a search for lower electronic states, 3 runs (56 to 72 atoms): 19 to 386 s each on 16 vCPUs (AMD EPYC).", "r²SCAN+rVV10 single point on a slab, with a search for lower electronic states, 2 runs (56 to 72 atoms): 107 to 377 s each on 16 vCPUs (AMD EPYC, Intel Xeon).", "optB88-vdW single point on a slab, with a search for lower electronic states, 2 runs (56 to 72 atoms): 68 to 95 s each on 16 vCPUs (Intel Xeon).", "RPBE single point on a slab, with a search for lower electronic states, 2 runs (56 to 72 atoms): 29 to 41 s each on 16 vCPUs (AMD EPYC).", "rev-vdW-DF2 force constants of an adsorbate by finite differences in the DFT code, 3 runs (72 atoms): 464 to 814 s each on 16 vCPUs (AMD EPYC, Intel Xeon)."]}